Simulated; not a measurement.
{"series": "Ions by the loss of OH from B(OH)ₙ, in the gas", "what_changes": "the number of OH ligands, n", "about": "These values are gathered from the members' own records, and the series may have further members that aren't given here. A pair of members is compared in the methods that have both. The methods disagree on it if two put it in opposite orders, each by more than any stated margin, and it's otherwise too close to tell if one is within that margin. Signs are counted likewise. A percentage is null where the mean size is within the margin. Agreement between methods doesn't show that they're right.", "quantities": [{"quantity": "the threshold at 0 K of dissociative attachment, with the electron on what is lost, in eV", "methods_and_checks": ["A threshold is the least energy that an electron has to bring for the parts at rest, with no barrier or resonance calculated, and a negative one means that the step gives out energy. Single points in PySCF, in a triple-zeta basis with diffuse functions (quadruple zeta for CCSD(T)), on ωB97X-D3(BJ) structures, with a shared spin–orbit shift and, unless the value is vertical, zero-point energy. A member may never have been made. Each ion has the lowest form that any start reached. Other isomers weren't searched for, and may lie lower. Thresholds of attachment aren't checked against measurements."], "members": [{"member": "e⁻ + B(OH) → B + OH⁻", "ωB97M-V": 5.14, "PBE0-D3(BJ)": 5.09, "r²SCAN-D4": 5.02, "B2GP-PLYP-D3(BJ)": 4.94, "CCSD(T)": 4.9}, {"member": "e⁻ + B(OH)2 → B(OH) + OH⁻", "ωB97M-V": 2.36, "PBE0-D3(BJ)": 2.8, "r²SCAN-D4": 2.86, "B2GP-PLYP-D3(BJ)": 2.51, "CCSD(T)": 2.31}, {"member": "e⁻ + B(OH)3 → B(OH)2 + OH⁻", "ωB97M-V": 4.62, "PBE0-D3(BJ)": 4.53, "r²SCAN-D4": 4.41, "B2GP-PLYP-D3(BJ)": 4.49, "CCSD(T)": 4.52}], "agreement": {"margin": 0.05, "all methods": {"on_each_member's_sign": {"agree": 3, "disagree": 0}, "on_each_pair's_order": {"agree": 3, "disagree": 0}}, "PBE0-D3(BJ) against ωB97M-V": {"on_each_member's_sign": {"agree": 3, "disagree": 0}, "on_each_pair's_order": {"agree": 3, "disagree": 0}, "mean_difference": 0.1, "mean_absolute_difference_as_percent_of_the_mean_size": 4.8, "mean_absolute_difference_in_changes_between_members_as_percent_of_their_mean_size": 19.1}, "r²SCAN-D4 against ωB97M-V": {"on_each_member's_sign": {"agree": 3, "disagree": 0}, "on_each_pair's_order": {"agree": 3, "disagree": 0}, "mean_difference": 0.0567, "mean_absolute_difference_as_percent_of_the_mean_size": 6.8, "mean_absolute_difference_in_changes_between_members_as_percent_of_their_mean_size": 25.5}, "B2GP-PLYP-D3(BJ) against ωB97M-V": {"on_each_member's_sign": {"agree": 3, "disagree": 0}, "on_each_pair's_order": {"agree": 3, "disagree": 0}, "mean_difference": -0.06, "mean_absolute_difference_as_percent_of_the_mean_size": 4.0, "mean_absolute_difference_in_changes_between_members_as_percent_of_their_mean_size": 12.6}, "CCSD(T) against ωB97M-V": {"on_each_member's_sign": {"agree": 3, "disagree": 0}, "on_each_pair's_order": {"agree": 3, "disagree": 0}, "mean_difference": -0.13, "mean_absolute_difference_as_percent_of_the_mean_size": 3.2, "mean_absolute_difference_in_changes_between_members_as_percent_of_their_mean_size": 6.8}}}, {"quantity": "the threshold at 0 K of dissociative ionisation, in eV", "methods_and_checks": ["A threshold is the least energy that an electron has to bring for the parts at rest, with no barrier or resonance calculated, and a negative one means that the step gives out energy. Single points in PySCF, in a triple-zeta basis with diffuse functions (quadruple zeta for CCSD(T)), on ωB97X-D3(BJ) structures, with a shared spin–orbit shift and, unless the value is vertical, zero-point energy. A member may never have been made. Each ion has the lowest form that any start reached. Other isomers weren't searched for, and may lie lower. The check that follows covers only the members that are marked as within it. On 16 measured thresholds of dissociative ionisation (of halomethanes, three hydrides and three carbonyls), ωB97M-V is off by a mean of 0.25 eV (2.1%), which passes the limit of 3% that was set beforehand, as do its trends."], "members": [{"member": "e⁻ + B(OH) → B⁺ + OH + 2 e⁻", "ωB97M-V": 15.09, "PBE0-D3(BJ)": 15.31, "r²SCAN-D4": 15.4, "B2GP-PLYP-D3(BJ)": 15.14, "CCSD(T)": 14.91}, {"member": "e⁻ + B(OH)2 → B(OH)⁺ + OH + 2 e⁻", "ωB97M-V": 13.8, "PBE0-D3(BJ)": 13.87, "r²SCAN-D4": 13.82, "B2GP-PLYP-D3(BJ)": 13.78, "CCSD(T)": 13.85}, {"member": "e⁻ + B(OH)3 → B(OH)2⁺ + OH + 2 e⁻", "ωB97M-V": 12.96, "PBE0-D3(BJ)": 12.96, "r²SCAN-D4": 12.94, "B2GP-PLYP-D3(BJ)": 12.98, "CCSD(T)": 13.11}], "agreement": {"margin": 0.05, "all methods": {"on_each_member's_sign": {"agree": 3, "disagree": 0}, "on_each_pair's_order": {"agree": 3, "disagree": 0}}, "PBE0-D3(BJ) against ωB97M-V": {"on_each_member's_sign": {"agree": 3, "disagree": 0}, "on_each_pair's_order": {"agree": 3, "disagree": 0}, "mean_difference": 0.0967, "mean_absolute_difference_as_percent_of_the_mean_size": 0.7, "mean_absolute_difference_in_changes_between_members_as_percent_of_their_mean_size": 10.3}, "r²SCAN-D4 against ωB97M-V": {"on_each_member's_sign": {"agree": 3, "disagree": 0}, "on_each_pair's_order": {"agree": 3, "disagree": 0}, "mean_difference": 0.103, "mean_absolute_difference_as_percent_of_the_mean_size": 0.8, "mean_absolute_difference_in_changes_between_members_as_percent_of_their_mean_size": 15.5}, "B2GP-PLYP-D3(BJ) against ωB97M-V": {"on_each_member's_sign": {"agree": 3, "disagree": 0}, "on_each_pair's_order": {"agree": 3, "disagree": 0}, "mean_difference": 0.0167, "mean_absolute_difference_as_percent_of_the_mean_size": 0.2, "mean_absolute_difference_in_changes_between_members_as_percent_of_their_mean_size": 3.3}, "CCSD(T) against ωB97M-V": {"on_each_member's_sign": {"agree": 3, "disagree": 0}, "on_each_pair's_order": {"agree": 3, "disagree": 0}, "mean_difference": 0.00667, "mean_absolute_difference_as_percent_of_the_mean_size": 0.9, "mean_absolute_difference_in_changes_between_members_as_percent_of_their_mean_size": 15.5}}}, {"quantity": "the threshold at 0 K of dissociative attachment, with the electron on what remains, in eV", "methods_and_checks": ["A threshold is the least energy that an electron has to bring for the parts at rest, with no barrier or resonance calculated, and a negative one means that the step gives out energy. Single points in PySCF, in a triple-zeta basis with diffuse functions (quadruple zeta for CCSD(T)), on ωB97X-D3(BJ) structures, with a shared spin–orbit shift and, unless the value is vertical, zero-point energy. A member may never have been made. Each ion has the lowest form that any start reached. Other isomers weren't searched for, and may lie lower. Thresholds of attachment aren't checked against measurements."], "members": [{"member": "e⁻ + B(OH) → B⁻ + OH", "ωB97M-V": 6.52, "PBE0-D3(BJ)": 6.2, "r²SCAN-D4": 6.06, "B2GP-PLYP-D3(BJ)": 6.45, "CCSD(T)": 6.43}, {"member": "e⁻ + B(OH)3 → B(OH)2⁻ + OH", "ωB97M-V": 5.76, "PBE0-D3(BJ)": 5.78, "r²SCAN-D4": 5.75, "B2GP-PLYP-D3(BJ)": 5.83, "CCSD(T)": 5.74}], "agreement": {"margin": 0.05, "all methods": {"on_each_member's_sign": {"agree": 2, "disagree": 0}, "on_each_pair's_order": {"agree": 1, "disagree": 0}}, "PBE0-D3(BJ) against ωB97M-V": {"on_each_member's_sign": {"agree": 2, "disagree": 0}, "on_each_pair's_order": {"agree": 1, "disagree": 0}, "mean_difference": -0.15, "mean_absolute_difference_as_percent_of_the_mean_size": 2.8, "mean_absolute_difference_in_changes_between_members_as_percent_of_their_mean_size": 44.7}, "r²SCAN-D4 against ωB97M-V": {"on_each_member's_sign": {"agree": 2, "disagree": 0}, "on_each_pair's_order": {"agree": 1, "disagree": 0}, "mean_difference": -0.235, "mean_absolute_difference_as_percent_of_the_mean_size": 3.8, "mean_absolute_difference_in_changes_between_members_as_percent_of_their_mean_size": 59.2}, "B2GP-PLYP-D3(BJ) against ωB97M-V": {"on_each_member's_sign": {"agree": 2, "disagree": 0}, "on_each_pair's_order": {"agree": 1, "disagree": 0}, "mean_difference": 0.0, "mean_absolute_difference_as_percent_of_the_mean_size": 1.1, "mean_absolute_difference_in_changes_between_members_as_percent_of_their_mean_size": 18.4}, "CCSD(T) against ωB97M-V": {"on_each_member's_sign": {"agree": 2, "disagree": 0}, "on_each_pair's_order": {"agree": 1, "disagree": 0}, "mean_difference": -0.055, "mean_absolute_difference_as_percent_of_the_mean_size": 0.9, "mean_absolute_difference_in_changes_between_members_as_percent_of_their_mean_size": 9.2}}}]}